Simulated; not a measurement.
{"property": "formation energy and charge levels of a defect in a 2D semiconductor or insulator", "host": "monolayer MoSe₂ (2H)", "formula": "MoSe2", "defect": "an interstitial of O inside the layer", "symbol": "O_i", "series": ["Interstitials in monolayer MoSe₂, with what is put in changing", "Monolayers with O as an interstitial, with the host changing"], "method": "Plane-wave PAW DFT in our DFT code, on a free-standing monolayer that repeats only in its plane, with no symmetry and no vibrations. r²SCAN+rVV10 made 74 rough relaxations in a cell of 48 sites at one k-point, from different sites, remade bonds, random moves and net spins, and from the lowest neutral shapes among 120 relaxations in the learned potential PET-MAD and in another. r²SCAN+rVV10 relaxed the lowest few at each charge in the main cell of 108 sites at Γ, and HSE06, which has no dispersion here, relaxed the lowest few of those, and each charge's shape at the next. r²SCAN+rVV10 also tried HSE06's lowest. rev-vdW-DF2 relaxed only r²SCAN+rVV10's lowest, or failing that HSE06's. Each of these three functionals has its own lattice, which is held. Forces were brought under 0.025 eV/Å. The charges from −2 to +2 were tried. The screened hybrid is a single point on HSE06's structure. It is r²SCAN with a share of exact exchange that follows the sheet's calculated screening, from 6% at short range to 100% at long range. Spin–orbit coupling is only in the values that name it, which are single points with any moment along the normal. Each listed charge's lowest state in the main cell was tested by our DFT code's search for lower electronic states. A charged cell is corrected to a lone defect by our own form of the dielectric-slab correction (after Komsa and others, Phys. Rev. X 4, 031044), with r²SCAN+rVV10's static polarisabilities and the far atoms' potentials.", "lab_check_and_known_error": "This kind missed its lab check for levels, sites and ionisation energies, and passed it for the type of doping. The levels were measured by tunnelling in Mo and W dichalcogenides on substrates, while these sheets are free, and are themselves uncertain by 0.1 to 0.35 eV. With spin–orbit shifts added, HSE06's one-electron levels missed 21 measured depths by 0.30 eV on average (14% of the gap, against a mark of 10%), mostly by being shallower, and ordered 87% of clearly different pairs rightly. Its charge transition levels missed 12 by 0.29 eV (15%), the screened hybrid's by 0.27 (14%), and both ordered only 55% rightly. HSE06 had the measured type of doping in 24 of 26 cases, and the site, shape or spin in 10 of 14, some of them measured on thicker crystals, and two hosts' ionisation energies missed by 3% on average. Before doubtful measurements were set aside those were 25 of 29, 10 of 15 and, for three hosts, 6%. No formation energy was checked against a measurement. In r²SCAN+rVV10, and mostly in Mo and W dichalcogenides, a cell about twice as large moved formation energies and levels by 0.02 eV on average (under 1% of the mean energy or gap), though a shallow carrier's can move by 0.2. In that functional VASP repeated 49 formation energies to 0.02 eV on average (0.7% of their mean size), and 99 levels to under 0.01 eV (0.3% of the gap). In 59 cases from across this kind, a search with three times the starts found an HSE06 state that was over 0.1 eV lower (4% of a typical gap) at 10 of 195 charges, by up to 0.85 eV, though at none in a Mo or W dichalcogenide.", "definitions": "A defect counts as named while its guests stay near their sites and no other atom leaves its own by most of a bond. Other defects of the same atoms, such as swaps, weren't searched in full. Charge transition levels are thermodynamic, between the lowest shapes and spins found at each charge, and include the weakly screened energy of charging a sheet in vacuum. Of the band gaps, only the screened hybrid's and G₀W₀'s have that energy too, so a level just beyond another method's edge (a negative depth) can be inside a free sheet's gap. The screened hybrid's depths can be a few tenths of an eV too large, as its gap is mostly wider than G₀W₀'s and lacks spin–orbit coupling. A substrate or a dielectric would narrow the gap, and make donors and acceptors shallower. A carrier spreads over the cell if its mean weight on the outer half of the atoms is over 60% of that on all. A charge that is only such a carrier isn't counted, and a method that doesn't hold a charge has no value for its levels. A defect that is positive at mid-gap acts as a donor, and one that is negative as an acceptor, while a neutral one may still be a deep trap. There two charges are given where a level lies within 0.1 eV, and a neutral defect's spread carrier counts as given up. The screening length is 2π times the in-plane polarisability. One-electron levels are Kohn–Sham eigenvalues above that method's valence band, aligned by the far atoms with no charge correction. They're among the ten bands on either side of the last filled one, less those that spread over the cell. Without spin or spin–orbit coupling each holds two electrons. HSE06's solid reservoirs have r²SCAN+rVV10's cells, which are scaled to its own minimum unless they hold layers, chains or molecules. In a limit that is rich in one of the host's elements, the monolayer sets the other's, and no further compound is considered. A method in which the monolayer is unstable against its elements has no such limits. Heights count from the bent sheet, and nearest atoms are in Å from the defect's middle, with z along the normal. Moments are Hirshfeld's. A small v is a vacancy.", "notes": ["At the charge +2, HSE06 didn't hold a further hole at the defect.", "In HSE06 the level to the charge -2 lies well inside the conduction band, and isn't listed.", "In the screened hybrid the charge +1 is stable over less than 0.15 eV, which is within the method's error.", "In the screened hybrid the charge -1 is stable over less than 0.15 eV, which is within the method's error."], "host_values": {"lattice_constants_Å": {"HSE06": [3.281], "r²SCAN+rVV10": [3.304], "rev-vdW-DF2": [3.304]}, "bonds_in_HSE06_Å": {"Mo–Se": [2.51]}, "band_gap_eV": {"HSE06": 1.98, "screened hybrid": 2.44, "r²SCAN+rVV10": 1.57, "rev-vdW-DF2": 1.49, "r²SCAN+rVV10 with spin–orbit coupling": 1.46, "G₀W₀ from r²SCAN, on HSE06's structure": 2.18}, "valence_band_from_the_vacuum_eV": {"HSE06": -5.72, "screened hybrid": -5.99, "r²SCAN+rVV10": -5.58, "rev-vdW-DF2": -5.53, "r²SCAN+rVV10 with spin–orbit coupling": -5.48}, "static_screening_length_in_r²SCAN+rVV10_Å": 49.5, "carriers_trapped_by_the_perfect_sheet": {"about": "In the same cells and methods, the sheet with no defect was searched for a pair of holes or of electrons that traps itself, from joined atoms and broken bonds, and in HSE06 for a single carrier, from a few distortions. A positive depth means that they are lower trapped than in the band, and a negative one that the state is metastable. No barrier to trapping was calculated, and none of this was checked against a measurement.", "states": [{"carriers": "an electron", "structure_in_HSE06": "No bond is made or broken. The largest moment is 0.53 μB, on Mo.", "transition": "(0/-1)", "below_the_conduction_band_eV": {"HSE06": -0.29, "screened hybrid": -0.07}}]}, "formation_energy_eV_per_formula_unit": {"HSE06": -2.31, "r²SCAN+rVV10": -2.05, "rev-vdW-DF2": -1.85}}, "formation_energy_when_neutral_eV": {"from O₂ gas": {"HSE06": 0.64, "r²SCAN+rVV10": 0.06, "rev-vdW-DF2": -0.07}}, "energy_released_as_the_free_neutral_atom_joins_the_sheet_eV": {"HSE06": 2.07, "r²SCAN+rVV10": 2.77, "rev-vdW-DF2": 3.15}, "charge_with_the_Fermi_level_at_mid_gap": {"HSE06": "0", "screened hybrid": "0", "r²SCAN+rVV10": "0", "rev-vdW-DF2": "0"}, "charges_stable_within_the_gap": {"HSE06": [0], "screened hybrid": [1, 0, -1]}, "charge_transition_levels": [{"transition": "(+1/0)", "from_the_vacuum_eV": {"HSE06": -5.85, "screened hybrid": -5.85, "r²SCAN+rVV10": -5.84, "r²SCAN+rVV10 with spin–orbit coupling": -5.82}, "above_the_valence_band_eV": {"HSE06": -0.12, "screened hybrid": 0.14, "r²SCAN+rVV10": -0.26, "r²SCAN+rVV10 with spin–orbit coupling": -0.34}, "below_the_conduction_band_eV": {"HSE06": 2.1, "screened hybrid": 2.3, "r²SCAN+rVV10": 1.83, "r²SCAN+rVV10 with spin–orbit coupling": 1.81}}, {"transition": "(0/-1)", "from_the_vacuum_eV": {"HSE06": -3.59, "screened hybrid": -3.65, "r²SCAN+rVV10": -3.74, "rev-vdW-DF2": -3.79, "r²SCAN+rVV10 with spin–orbit coupling": -3.74}, "above_the_valence_band_eV": {"HSE06": 2.13, "screened hybrid": 2.33, "r²SCAN+rVV10": 1.84, "rev-vdW-DF2": 1.74, "r²SCAN+rVV10 with spin–orbit coupling": 1.74}, "below_the_conduction_band_eV": {"HSE06": -0.16, "screened hybrid": 0.1, "r²SCAN+rVV10": -0.27, "rev-vdW-DF2": -0.25, "r²SCAN+rVV10 with spin–orbit coupling": -0.28}, "notes_on_the_results": {"caution": ["In HSE06 and the screened hybrid the perfect sheet's own level for trapped electrons is deeper than this one or within 0.2 eV of it, so in this step the defect holds them little better, if at all."]}}], "agreement_of_the_methods": "HSE06, r²SCAN+rVV10 and rev-vdW-DF2 disagree on the sign of the formation energy from the elements, and span 0.71 eV, or 111% of the largest. HSE06, screened hybrid, r²SCAN+rVV10 and rev-vdW-DF2 agree on its charge at mid-gap. From the vacuum, the 3 functionals' (+1/0) levels span 0.01 eV, or 1% of HSE06's gap. From the vacuum, the 4 functionals' (0/-1) levels span 0.20 eV, or 10% of HSE06's gap.", "states": [{"charge": 1, "method": "HSE06", "net_spin_μB": 1, "structure": "One O lies in the sheet's middle plane, in a hollow, with 3 Mo at 2.01 Å.", "largest_moments_μB": ["O 0.36", "Se 0.12", "Se 0.12", "Se 0.12", "Se 0.12", "Se 0.12", "Se 0.12"], "Bader_charges_e": ["O -1.03"], "one_electron_levels_in_the_gap_eV": {"HSE06": ["1.75: up, empty, 68% on Mo, 29% on Se", "0.47: down, empty, 62% on Se, 29% on O, 9% on Mo", "1.75: down, empty, 67% on Mo, 29% on Se"], "r²SCAN+rVV10 with spin–orbit coupling": ["1.21 (×2): empty"]}, "charge_correction_eV": 0.73, "nearest_atoms": ["O 0.00 0.00 0.00", "Mo 1.74 -1.01 0.00", "Mo 0.00 2.01 0.00", "Mo -1.74 -1.01 0.00", "Se 1.74 1.01 1.66", "Se 1.74 1.01 -1.65", "Se -1.74 1.01 1.66", "Se -1.74 1.01 -1.66", "Se 0.00 -2.01 1.66", "Se 0.00 -2.01 -1.65", "Mo -3.35 1.94 0.00", "Mo 0.00 -3.87 0.00", "Mo 3.36 1.94 0.00"]}, {"charge": 0, "method": "HSE06", "net_spin_μB": 0, "structure": "One O lies in the sheet's middle plane, in a hollow, with 3 Mo at 1.97 Å.", "Bader_charges_e": ["O -1.16"], "one_electron_levels_in_the_gap_eV": {"HSE06": [], "r²SCAN+rVV10 with spin–orbit coupling": ["0.01 (×2): filled", "1.46 (×2): empty"]}, "nearest_atoms": ["O 0.00 0.00 0.00", "Mo 1.71 -0.99 0.00", "Mo 0.00 1.97 0.00", "Mo -1.71 -0.99 0.00", "Se 1.76 1.01 1.69", "Se 1.76 1.01 -1.69", "Se -1.76 1.01 1.69", "Se -1.76 1.01 -1.69", "Se 0.00 -2.03 1.69", "Se 0.00 -2.03 -1.69", "Mo 3.34 1.93 0.00", "Mo -3.34 1.93 0.00", "Mo 0.00 -3.86 0.00"]}, {"charge": -1, "method": "HSE06", "net_spin_μB": 1, "structure": "One O lies in the sheet's middle plane, in a hollow, with 3 Mo at 1.99 Å.", "largest_moments_μB": ["Mo 0.22", "Mo 0.21", "Mo 0.21", "Mo 0.21", "Mo 0.20", "Mo 0.16", "Mo -0.06"], "Bader_charges_e": ["O -1.15"], "one_electron_levels_in_the_gap_eV": {"HSE06": ["0.17: up, filled, 65% on Se, 26% on O, 9% on Mo", "1.62: up, filled, 67% on Mo, 30% on Se", "0.16: down, filled, 65% on Se, 26% on O, 9% on Mo"], "r²SCAN+rVV10 with spin–orbit coupling": ["0.23 (×2): filled", "1.40: filled"]}, "charge_correction_eV": 0.73, "nearest_atoms": ["O 0.00 0.00 0.00", "Mo 1.72 -1.00 0.00", "Mo -1.72 -1.00 0.00", "Mo 0.00 2.00 0.00", "Se 1.74 1.01 1.69", "Se 1.74 1.01 -1.69", "Se -1.74 1.01 1.69", "Se -1.74 1.01 -1.69", "Se 0.00 -2.01 1.69", "Se 0.00 -2.01 -1.69", "Mo 0.00 -3.86 0.00", "Mo 3.34 1.93 0.00", "Mo -3.34 1.93 0.00"]}], "lowest_neutral_shapes_of_the_search": [{"method": "r²SCAN+rVV10, roughly, in the small cell", "above_the_lowest_eV": 0.0, "net_spin_μB": 0, "structure": "One O lies in the sheet's middle plane, in a hollow, with 3 Mo at 1.98 Å."}, {"method": "r²SCAN+rVV10, roughly, in the small cell", "above_the_lowest_eV": 1.08, "net_spin_μB": 0, "structure": "One O lies 1.37 Å from the sheet's middle plane, with 1 Se at 1.81 Å and 2 Mo at 2.11 Å. Of the host's atoms, these have drawn apart: Mo–Se from 2.53 to 3.30 Å and Mo–Se from 2.53 to 3.31 Å."}], "run_times": ["r²SCAN+rVV10 single point in our DFT code (48 atoms): 16 s on 4 vCPUs (AMD EPYC).", "r²SCAN+rVV10 rough relaxations of the search, up to eight in turn, in our DFT code, 14 runs (49 atoms): 148 to 1,367 s each on 4 vCPUs (AMD EPYC, Intel Xeon).", "relaxations with a learned potential, and not DFT (49 atoms): 9 s on one shared H100.", "relaxations with the learned potential PET-MAD, and not DFT (49 atoms): 136 s on 16 vCPUs (AMD EPYC).", "r²SCAN+rVV10 single point in our DFT code, 5 runs (108 to 109 atoms): 47 to 172 s each on 16 vCPUs (AMD EPYC, Intel Xeon).", "r²SCAN+rVV10 relaxation in our DFT code, 6 runs (109 atoms): 157 to 486 s each on 16 vCPUs (AMD EPYC 9755, Intel Xeon).", "HSE06 single point in our DFT code (108 atoms): 20 s on one H200.", "HSE06 relaxation in our DFT code, 4 runs (109 atoms): 16 to 30 s each on one H200.", "HSE06 relaxation in our DFT code, 2 runs (109 atoms): 826 to 1,162 s each on 16 vCPUs (AMD EPYC 9755, Intel Xeon).", "HSE06 search for a lower electronic state in our DFT code, 3 runs (109 atoms): 48 to 87 s each on one H200.", "r²SCAN+rVV10 search for a lower electronic state in our DFT code, 3 runs (109 atoms): 347 to 697 s each on 16 vCPUs (AMD EPYC, Intel Xeon).", "screened hybrid single point in our DFT code (108 atoms): 43 s on one H200.", "screened hybrid single point with a search for a lower electronic state in our DFT code, 3 runs (109 atoms): 47 to 152 s each on one H200.", "rev-vdW-DF2 single point in our DFT code (108 atoms): 37 s on 16 vCPUs (AMD EPYC).", "rev-vdW-DF2 relaxation with a search for a lower electronic state in our DFT code, 4 runs (109 atoms): 140 to 492 s each on 16 vCPUs (AMD EPYC, Intel Xeon).", "r²SCAN+rVV10 spin–orbit single point in our DFT code (108 atoms): 20 s on one H200.", "r²SCAN+rVV10 spin–orbit single point with a search for a lower electronic state in our DFT code, 3 runs (109 atoms): 23 to 50 s each on one H200.", "HSE06 search for a lower electronic state in our DFT code, in which at least one calculation stopped for want of memory (109 atoms): 3,396 s on 16 vCPUs (Intel Xeon).", "HSE06 search for a lower electronic state in our DFT code (109 atoms): 3,912 s on 60 vCPUs (AMD EPYC).", "screened hybrid single point with a search for a lower electronic state in our DFT code (109 atoms): 174 s on one H100."]}